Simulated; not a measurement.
{"title": "Selective deposition: H₂ [hydrogen] on what MoO₂Br₂ [dibromodioxomolybdenum] leaves on amorphous MoO₃ with 4.1 OH per nm² (a model of molybdenum's native oxide)", "notation": "A star marks what is bound to the surface. ·H marks a molecule or ligand that has taken up a hydrogen. ·H₂ marks one that has taken up two. Where an atom is called the face's, it may be the fragment's.", "series": [{"series": "Selective deposition: H₂ [hydrogen] on what MoO₂Br₂ [dibromodioxomolybdenum] leaves on each surface", "what_changes": "the surface"}, {"series": "Selective deposition: H₂ [hydrogen] on what each precursor leaves on amorphous MoO₃ with 4.1 OH per nm² (a model of molybdenum's native oxide)", "what_changes": "the precursor"}, {"series": "Selective deposition: each co-reactant on what MoO₂Br₂ [dibromodioxomolybdenum] leaves on amorphous MoO₃ with 4.1 OH per nm² (a model of molybdenum's native oxide)", "what_changes": "the co-reactant"}], "method": {"slab": "The slab is a free film of fixed area, which a learned potential quenched from the melt, gave three split water molecules on top, and annealed. r²SCAN+rVV10 then relaxed it, and found no lower form in three anneals of 2 ps from 600 K. Its lower part is held, and its back is bare. It carries the product of the fastest first reaction that was found, O–H* + MoO₂Br₂ → O–MoO₂Br* + HBr. For this record DFT relaxed all but the 43 held atoms of the slab's 108 (Mo₂₅H₅O₇₇Br), in a periodic cell of 13.00 by 13.00 Å at 120° (1.46 nm²) that is 27.5 Å high.", "dft": "Plane-wave PAW DFT, with a cutoff of 540 eV (around which the plane waves fade out), the Γ point alone, Gaussian smearing of 0.01 eV and a dipole correction. Each gas is one molecule in a box, at the same cutoff. Structures were converged on r²SCAN+rVV10's own forces, to 0.03 eV/Å unless a doubt says otherwise, by our optimiser, in which a learned potential only chooses the next point. Each energy is then a single point with a search for lower electronic states, magnetic ones included. The values in HSE06-D3(BJ), optB88-vdW, rev-vdW-DF2 and ωB97M-V are such single points on r²SCAN+rVV10's structures, and not those methods' own minima or saddles. ωB97M-V was run only where r²SCAN+rVV10 gives the slab a gap of over 1.2 eV in all the states concerned.", "search_for_poses": "The bound state is the lowest unreacted one that the searches for reactions met, so only places near the reacting sites were tried.", "search_for_reactions": "The sorts of reaction were chosen by rule, from the molecule's groups and the face's sites. Each was searched with the potential PET-MAD (PET-MAD-S 1.6, learned from r²SCAN without spin), with D3(BJ) added, from many docked starts at a few sites of each kind, by climbing from half-made bonds and by driving them. A second search with a learned potential proposed further paths. DFT followed the likeliest paths of the likeliest sorts, going by their tops and by how firmly their products are held. A product is its own path's, where one was joined, and a lower one may lie at another site. A saddle has a negative curvature in DFT, and was followed down on both sides. No barrier was searched for between the gas, the bound state and a path's own start. A lower path, or another reaction altogether, may exist.", "warnings": "The optimiser's points go through the program's interface for dynamics, which can warn of a trajectory's energy whenever the search jumps to an unrelated structure. A real change of electronic state at a given structure shows against its single point, and is then listed as a doubt.", "states": "All of these are r²SCAN+rVV10's, unless a key names another method. An atom's number is its place in the cell, and a bonded neighbour is any atom within about 1.3 times the sum of the covalent radii, which at a saddle can be a mere contact. Energies count from the surface before the step, with any arriving gas far away. An imaginary wavenumber is from DFT's curvature along a direction that the optimiser's model gave, so its size is a lower limit. Atoms' moments are Hirshfeld's. A slab's gap and edges are those of the whole thin slab at its k-points, surface states and underside included, so they aren't the material's own. Where a molecule has no bound empty level, its LUMO is a state of its box. The dipole is the whole cell's, and is positive where its positive end is on top. Lists of vibrations hold the other atoms still, and so can give a smaller imaginary one. Positions are those of the molecule and the atoms that hold it, with the vacuum along +z."}, "known_errors": ["This method's transition states missed our check against measurements: r²SCAN+rVV10 put 18 of 19, mostly of small molecules on silicon and metals, lower against the gas than experiments do, and was off by 0.38 eV on average (76% of their mean size, or 3.7 decades in a rate at 250 °C), and rev-vdW-DF2 by 0.30 eV (59%). A second check judged r²SCAN+rVV10's mean errors by pass marks that we fixed beforehand. Its measurements are mostly of small molecules, and its desorptions mostly of weakly bound ones, near 200 K. The 55 free-energy barriers to desorption from metals were 22% off, mostly too high, which passes, but is no better than guessing one value for all (rev-vdW-DF2 was 30% off, mostly too low, and misses). Without Au and Ag r²SCAN+rVV10's error is 32%, which would miss. The 31 on bare oxides and graphite were 18% off, which passes (rev-vdW-DF2 was 29% off, and misses). The 20 prefactors of desorption were 1.5 decades off, mostly too high, which only just passes, but is no better than guessing one value for all. The 16 free-energy barriers to a first reaction on metals were 26% off, mostly too low, which misses (rev-vdW-DF2 was 26% off, mostly too low, and misses). The 14 free-energy barriers to a layer's decomposition on metals were 51% off, mostly too high, which misses, and is no better than guessing one value for all (rev-vdW-DF2 was 50% off, and misses). The worst was four times too high, in a perfect layer that left its fragments no free site, and 3 more layers gave no value. The 10 chances that a precursor reacts at a collision were 4.2 decades off, too high in 8, which misses, and is no better than guessing one value for all (rev-vdW-DF2 was 4.0 decades off, too high in 8, and misses). About half of those references are our estimates from the dose that saturates a face, whereas the calculation is for its best site. The 12 chances that H₂ or CH₄ reacts at a collision with a metal were 1.6 decades off, too high in 12, which passes (rev-vdW-DF2 was 1.0 decades off, too high in 10, and passes). The 43 full layers' densities were 27% off, which misses. On metals the outcome was right for 42 of 43 molecules that react on heating, and 18 of 27 that leave whole, which misses. Another 5 of its slowest cases hadn't ended. No rate was checked for a precursor of Mo, Ru or Hf, on a native oxide, or for any precursor on a layer.", "In r²SCAN+rVV10, 39 bound states moved by 0.02 eV on average (1% of the binding), and by 0.2 eV at most. The tops of 34 fastest reactions moved by 0.11 eV (11% of the barrier): four were lower by 0.1 to 0.5 eV, and three were higher, the worst by 0.8 and 1.2 eV. Once a slower reaction's top fell by 0.5 eV, which made it the fastest. Both searches share their potentials and their rules for sites, so they can miss the same path.", "Outside the rates, energies are electronic ones, extrapolated to no smearing, with no zero-point, thermal or entropy terms and no spin–orbit coupling. They hold for this slab and coverage, and the slab's size wasn't varied for this case.", "The face is one ideal slab, without steps, defects or impurities other than any that its description names, and it carries one such molecule in each cell.", "These are calculated steps on ideal slabs, and no forecast of whether or where a film grows, even where the methods agree. A rule that we built on such steps called 22 of 50 published cases of selective deposition rightly (44%), where always saying “no selectivity” gets 25."], "doubts": ["This is one patch of 1.5 nm² of one glass, whose sites differ from each other and from other patches'. It has a hollow about 5 Å deep. All of its Mo is Mo(VI), where a real native oxide has lower oxides and the metal beneath it, which can take or give electrons.", "The fragment is taken as given. By r²SCAN+rVV10 at 250 °C and 10 Pa it forms at 10^-2.0 s⁻¹ for each site. That first reaction has doubts of its own.", "Some of these results are doubtful; see the notes after them."], "binding": {"value": {"quantity": "adsorption energy, which is negative where it binds. With its sign turned it's the barrier to desorption, if none lies in the way of adsorption", "eV": {"r²SCAN+rVV10": -0.07, "HSE06-D3(BJ)": -0.09, "optB88-vdW": -0.1, "rev-vdW-DF2": -0.07}, "agreement": "The slab's 4 methods with dispersion agree on the sign, and span 0.03 eV, about a value near zero."}, "held_by": "no bond or hydrogen bond, going by distances", "shortest_distances_Å": {"its H to the face's O": 2.71}, "states": {"the surface alone": {"bonded_neighbours_Å": {"O15": "Mo25 1.68"}, "bader_charges_e": {"O15": -0.74, "Mo25": 2.78}, "gap_eV": {"r²SCAN+rVV10": 1.87, "HSE06-D3(BJ)": 2.65}, "band_edges_from_the_vacuum_eV": {"r²SCAN+rVV10": {"highest_filled": -8.0, "lowest_empty": -6.13}, "HSE06-D3(BJ)": {"highest_filled": -8.56, "lowest_empty": -5.91}}, "dipole_e_Å": 0.15}, "the free molecule": {"bonded_neighbours_Å": {"H109": "H110 0.74"}, "bader_charges_e": {"H109": 0.0}, "homo_lumo_gap_eV": {"r²SCAN+rVV10": 10.91, "HSE06-D3(BJ)": 11.49}}, "the bound molecule": {"bonded_neighbours_Å": {"O15": "Mo25 1.68", "H109": "H110 0.74"}, "bader_charges_e": {"O15": -0.74, "Mo25": 2.78, "H109": 0.01, "sum over the atoms from the gas": 0.01}, "gap_eV": {"r²SCAN+rVV10": 1.87, "HSE06-D3(BJ)": 2.65}, "dipole_e_Å": 0.15}}, "vibrations": {"method": "r²SCAN+rVV10, harmonic, with imaginary wavenumbers written as negative", "moving_atoms": "H2", "zero_point_energy_less_the_reactants_eV": 0.04, "wavenumbers_per_cm": [4396, 186, 158, 148, 123, 41]}, "positions_Å": "O11 -7.03 2.44 12.06; O12 -6.48 2.87 14.62; O15 -6.41 0.24 15.34; Mo25 -6.72 1.17 13.98; O54 -5.46 0.51 12.84; O83 -8.42 0.70 13.59; H109 -5.89 1.80 17.49; H110 -6.11 2.39 17.89"}, "notes_on_the_binding": ["HSE06-D3(BJ)'s values are less sure, since the program warned of the surface alone and the bound molecule (dispersion reference change)."], "reactions": [{"sort": "transfer of its hydrogen to the fragment's Br", "equation": "MoO₂Br* + H₂ → MoHO₂* + HBr", "reacting_bonds": {"where_the_path's_search_began": "at the grafted Mo, with the molecule's hydrogen going straight to the Br", "bonds_to_form": ["H110–Br108", "Mo105–H109"], "bonds_to_break": ["H109–H110"], "bonds_free_to_break_or_stay": ["Mo105–Br108"]}, "outcome": "One saddle was found on the path. The product has a lower form, which a learned potential found and DFT relaxed, and the way to it wasn't calculated.", "values": [{"quantity": "barrier, from the bound molecule to the highest saddle", "eV": {"r²SCAN+rVV10": 1.28, "HSE06-D3(BJ)": 1.28, "optB88-vdW": 1.37, "rev-vdW-DF2": 1.31}, "agreement": "The slab's 4 methods with dispersion span 0.09 eV, or 7% of r²SCAN+rVV10's value."}, {"quantity": "energy of the highest saddle, from the reactants apart", "eV": {"r²SCAN+rVV10": 1.21, "HSE06-D3(BJ)": 1.19, "optB88-vdW": 1.27, "rev-vdW-DF2": 1.24, "ωB97M-V": 1.28}, "agreement": "The slab's 5 methods with dispersion agree on the sign, and span 0.09 eV, or 7% of r²SCAN+rVV10's value."}, {"quantity": "reaction energy with all the products on the surface, from the reactants apart", "eV": {"r²SCAN+rVV10": 1.0, "HSE06-D3(BJ)": 0.91, "optB88-vdW": 1.01, "rev-vdW-DF2": 1.01, "ωB97M-V": 0.81}, "agreement": "The slab's 5 methods with dispersion agree on the sign, and span 0.20 eV, or 20% of r²SCAN+rVV10's value."}, {"quantity": "reaction energy with the by-product in the gas, from the reactants apart", "eV": {"r²SCAN+rVV10": 1.37, "HSE06-D3(BJ)": 1.27, "optB88-vdW": 1.4, "rev-vdW-DF2": 1.3, "ωB97M-V": 1.13}, "agreement": "The slab's 5 methods with dispersion agree on the sign, and span 0.27 eV, or 20% of r²SCAN+rVV10's value."}, {"quantity": "the same, with the product in its settled form", "eV": {"r²SCAN+rVV10": 1.18, "HSE06-D3(BJ)": 1.13, "optB88-vdW": 1.23, "rev-vdW-DF2": 1.16, "ωB97M-V": 0.96}, "agreement": "The slab's 5 methods with dispersion agree on the sign, and span 0.27 eV, or 23% of r²SCAN+rVV10's value."}, {"quantity": "desorption energy of the by-product, which includes the surface's relaxation afterwards, with no barrier searched for", "eV": {"r²SCAN+rVV10": 0.37, "HSE06-D3(BJ)": 0.36, "optB88-vdW": 0.39, "rev-vdW-DF2": 0.29, "ωB97M-V": 0.32}, "agreement": "The slab's 5 methods with dispersion agree on the sign, and span 0.10 eV, or 27% of r²SCAN+rVV10's value."}], "notes": ["HSE06-D3(BJ)'s values are less sure, since the program warned of the surface before the step, the path's start, the saddle, the path's end, the surface after the step and the settled product (dispersion reference change)."], "states": [{"state": "the path's start", "is": "a minimum", "energy_eV": -0.04, "lengths_Å": {"H110–Br108": 3.91, "Mo105–H109": 3.68, "H109–H110": 0.74, "Mo105–Br108": 2.41}, "bonded_neighbours_Å": {"Mo105": "O107 1.67, O106 1.71, O8 1.90, O43 2.41, Br108 2.41", "Br108": "Mo105 2.41", "H109": "H110 0.74", "H110": "H109 0.74"}, "bader_charges_e": {"Mo105": 2.56, "Br108": -0.39, "H109": 0.0, "H110": 0.0, "sum over the atoms from the gas": 0.0}, "gap_eV": {"r²SCAN+rVV10": 1.86, "HSE06-D3(BJ)": 2.64}, "dipole_e_Å": 0.15}, {"state": "the saddle", "is": "a saddle", "energy_eV": 1.21, "lengths_Å": {"H110–Br108": 1.58, "Mo105–H109": 1.79, "H109–H110": 1.15, "Mo105–Br108": 2.92}, "angles_deg": {"H109–H110–Br108": 156, "Mo105–Br108–H110": 47, "H110–H109–Mo105": 92, "Br108–Mo105–H109": 64}, "imaginary_wavenumber_per_cm": 97, "bonded_neighbours_Å": {"Mo105": "O107 1.67, O106 1.71, O8 1.93, O43 2.32, H109 1.79, H110 2.17, Br108 2.92", "Br108": "H110 1.58, Mo105 2.92", "H109": "Mo105 1.79", "H110": "Br108 1.58, Mo105 2.17"}, "bader_charges_e": {"Mo105": 2.56, "Br108": -0.28, "H109": -0.28, "H110": 0.22}, "gap_eV": {"r²SCAN+rVV10": 1.77, "HSE06-D3(BJ)": 2.61}, "dipole_e_Å": 0.16}, {"state": "the path's end", "is": "a minimum", "energy_eV": 1.0, "lengths_Å": {"H110–Br108": 1.43, "Mo105–H109": 1.71, "H109–H110": 2.53, "Mo105–Br108": 3.01}, "bonded_neighbours_Å": {"Mo105": "O107 1.67, O106 1.72, O8 1.96, O43 2.34, H109 1.71, Br108 3.01", "Br108": "H110 1.43, Mo105 3.01", "H109": "Mo105 1.71", "H110": "Br108 1.43"}, "bader_charges_e": {"Mo105": 2.5, "Br108": -0.07, "H109": -0.28, "H110": 0.17}, "gap_eV": {"r²SCAN+rVV10": 2.06, "HSE06-D3(BJ)": 2.88}, "dipole_e_Å": 0.14}, {"state": "the surface after the step", "is": "a minimum", "lengths_Å": {"Mo105–H109": 1.71}, "bonded_neighbours_Å": {"Mo105": "O107 1.68, O106 1.71, O8 1.92, O43 2.26, H109 1.71", "H109": "Mo105 1.71"}, "bader_charges_e": {"Mo105": 2.51, "H109": -0.28}, "gap_eV": {"r²SCAN+rVV10": 2.32, "HSE06-D3(BJ)": 3.24}, "band_edges_from_the_vacuum_eV": {"r²SCAN+rVV10": {"highest_filled": -8.49, "lowest_empty": -6.17}, "HSE06-D3(BJ)": {"highest_filled": -9.2, "lowest_empty": -5.96}}, "dipole_e_Å": 0.09}, {"state": "the leaving gas", "is": "a molecule of HBr", "lengths_Å": {"H110–Br108": 1.42}, "bonded_neighbours_Å": {"Br108": "H110 1.42", "H110": "Br108 1.42"}, "bader_charges_e": {"Br108": -0.13, "H110": 0.13}, "homo_lumo_gap_eV": {"r²SCAN+rVV10": 6.8, "HSE06-D3(BJ)": 7.32}}, {"state": "the settled product", "bonded_neighbours_Å": {"Mo105": "O106 1.68, O107 1.69, O8 2.03, O43 2.20, H109 1.72", "H109": "Mo105 1.72"}, "bader_charges_e": {"Mo105": 2.49, "H109": -0.28}, "gap_eV": {"r²SCAN+rVV10": 1.76, "HSE06-D3(BJ)": 2.64}, "dipole_e_Å": 0.01}], "vibrations_at_its_top": {"method": "r²SCAN+rVV10, harmonic, with imaginary wavenumbers written as negative", "moving_atoms": "H2BrMoO", "zero_point_energy_less_the_reactants_eV": 0.08, "wavenumbers_per_cm": [1759, 1275, 1071, 941, 852, 568, 487, 423, 279, 261, 186, 98, 70, 46, -119]}, "positions_Å": {"the saddle": "O8 -1.50 5.03 17.10; O43 0.05 3.37 15.60; Mo105 -0.08 3.95 17.85; O106 -0.71 2.37 18.07; O107 0.20 4.52 19.39; Br108 1.69 6.09 16.95; H109 1.62 3.48 17.55; H110 1.92 4.56 17.26", "the surface after the step": "O8 -1.46 5.08 16.82; O43 0.06 3.42 15.45; Mo105 0.03 4.15 17.59; O106 -0.29 2.55 18.10; O107 0.36 5.06 18.97; H109 1.65 4.21 17.05"}}, {"sort": "addition of its H–H to the fragment's oxygen", "equation": "MoO₂Br* + H₂ → (MoO₂Br·H₂)*, with its H–H bond parted", "reacting_bonds": {"where_the_path's_search_began": "with its H going to an oxo ligand, and the H to an O atom bonded to one Mo", "bonds_to_form": ["H109–O107", "H110–O106"], "bonds_to_break": ["H109–H110"]}, "outcome": "One saddle was found on the path.", "doubts": ["Some of these results are doubtful; see the notes after them."], "values": [{"quantity": "barrier, from the bound molecule to the highest saddle", "eV": {"r²SCAN+rVV10": 1.75, "HSE06-D3(BJ)": 1.84, "optB88-vdW": 1.78, "rev-vdW-DF2": 1.68}, "agreement": "The slab's 4 methods with dispersion span 0.16 eV, or 9% of r²SCAN+rVV10's value."}, {"quantity": "energy of the highest saddle, from the reactants apart", "eV": {"r²SCAN+rVV10": 1.68, "HSE06-D3(BJ)": 1.75, "optB88-vdW": 1.69, "rev-vdW-DF2": 1.62}, "agreement": "The slab's 4 methods with dispersion agree on the sign, and span 0.13 eV, or 8% of r²SCAN+rVV10's value."}, {"quantity": "reaction energy with all the products on the surface, from the reactants apart", "eV": {"r²SCAN+rVV10": -0.99, "HSE06-D3(BJ)": -1.23, "optB88-vdW": -0.54, "rev-vdW-DF2": -0.58}, "agreement": "The slab's 4 methods with dispersion agree on the sign, and span 0.69 eV, or 70% of r²SCAN+rVV10's value."}], "notes": ["Where two minima follow each other on the path, the saddle between them wasn't located. They can differ in conformation or in bonding.", "HSE06-D3(BJ)'s values are less sure, since the program warned of the surface before the step, the saddle, the path's end and the adsorbed complex (dispersion reference change)."], "states": [{"state": "the saddle", "is": "a saddle", "energy_eV": 1.68, "lengths_Å": {"H109–O107": 1.28, "H110–O106": 1.33, "H109–H110": 1.03}, "angles_deg": {"H110–H109–O107": 125, "H109–H110–O106": 121}, "imaginary_wavenumber_per_cm": 1831, "bonded_neighbours_Å": {"O106": "Mo105 1.75", "O107": "Mo105 1.76", "H109": "none", "H110": "none"}, "bader_charges_e": {"O106": -0.78, "O107": -0.79, "H109": 0.2, "H110": 0.17, "sum over the atoms from the gas": 0.37}, "gap_eV": {"r²SCAN+rVV10": 0.09, "HSE06-D3(BJ)": 0.46}, "dipole_e_Å": 0.21}, {"state": "the path's end", "is": "a minimum", "energy_eV": -0.99, "lengths_Å": {"H109–O107": 0.97, "H110–O106": 0.98, "H109–H110": 3.8}, "bonded_neighbours_Å": {"O106": "H110 0.98, Mo105 1.83", "O107": "H109 0.97, Mo105 1.88", "H109": "O107 0.97", "H110": "O106 0.98"}, "bader_charges_e": {"O106": -1.05, "O107": -1.06, "H109": 0.61, "H110": 0.65, "sum over the atoms from the gas": 1.25}, "moments_muB": {"cell": 0.0, "Mo105": -0.73, "Mo45": 0.68}, "gap_eV": {"r²SCAN+rVV10": 0.65, "HSE06-D3(BJ)": 1.7}, "dipole_e_Å": 0.49, "other_bonds_since_the_reactants": "O23–Mo105 formed"}], "notes_on_the_results": {"doubts": ["A lower electronic state turned up at the path's end, and was relaxed there. The path itself was followed in a higher one.", "The single point of the saddle has a force of 0.16 eV/Å, where the run that made its structure had 0.03."]}}, {"sort": "transfer of its hydrogen to the fragment's O", "equation": "MoO₂Br* + H₂ → MoHOBr(OH)*", "outcome": "DFT joined no sound path from the reactants to the product. Nor did it find a saddle near the proposed top.", "doubts": ["Some of these results are doubtful; see the notes after them."], "reference": "Its energies count from another form of the surface, 0.08 eV below the prepared one in r²SCAN+rVV10, unlike the binding's. A barrier from the bound molecule, and the rates, take each state from its own form of the surface, and the plain difference of the two states' energies is 0.08 eV smaller.", "values": [{"quantity": "barrier, from the bound molecule to the constrained top", "eV": {"HSE06-D3(BJ)": 1.88, "optB88-vdW": 1.93, "rev-vdW-DF2": 1.86}}, {"quantity": "energy of the constrained top, from the reactants apart", "eV": {"HSE06-D3(BJ)": 1.78, "optB88-vdW": 1.84, "rev-vdW-DF2": 1.79, "ωB97M-V": 1.84}}, {"quantity": "reaction energy with all the products on the surface, from the reactants apart", "eV": {"r²SCAN+rVV10": 0.31, "HSE06-D3(BJ)": 0.15, "optB88-vdW": 0.46, "rev-vdW-DF2": 0.42, "ωB97M-V": 0.12}, "agreement": "The slab's 5 methods with dispersion agree on the sign, and span 0.34 eV, or 110% of r²SCAN+rVV10's value."}], "notes": ["The search met a form of the surface 0.08 eV below the one that it began from, and energies count from the lower. A state that doesn't share that form may be too high by about as much.", "HSE06-D3(BJ)'s values are less sure, since the program warned of the surface before the step, the surface after the step and the constrained top (dispersion reference change)."], "states": [{"state": "the constrained top", "lengths_Å": {"H110–O106": 1.27, "Mo105–H109": 1.91, "H109–H110": 1.02}, "bonded_neighbours_Å": {"Mo105": "O107 1.67, O106 1.78, O8 2.00, O43 2.49, H110 1.87, H109 1.91, Br108 2.40", "O106": "Mo105 1.78", "H109": "Mo105 1.91", "H110": "Mo105 1.87"}, "bader_charges_e": {"Mo105": 2.51, "O106": -0.86, "H109": -0.29, "H110": 0.38}, "gap_eV": {"r²SCAN+rVV10": 1.86, "HSE06-D3(BJ)": 2.6}, "dipole_e_Å": 0.16}, {"state": "the surface after the step", "is": "a minimum", "energy_eV": 0.31, "lengths_Å": {"H110–O106": 0.98, "Mo105–H109": 1.69, "H109–H110": 3.04}, "bonded_neighbours_Å": {"Mo105": "O107 1.66, O8 1.85, O106 2.13, O43 2.28, H109 1.69, Br108 2.44", "O106": "H110 0.98, H98 0.99, Mo105 2.13", "H109": "Mo105 1.69", "H110": "O106 0.98"}, "bader_charges_e": {"Mo105": 2.43, "O106": -1.22, "H109": -0.19, "H110": 0.66, "sum over the atoms from the gas": 0.46}, "gap_eV": {"r²SCAN+rVV10": 2.04}, "band_edges_from_the_vacuum_eV": {"r²SCAN+rVV10": {"highest_filled": -8.05, "lowest_empty": -6.01}, "HSE06-D3(BJ)": {"highest_filled": -8.59, "lowest_empty": -5.79}}, "dipole_e_Å": 0.31, "other_bonds_since_the_reactants": "H98–O106 formed, and O97–H98 parted"}], "notes_on_the_results": {"doubts": ["Its top is no saddle, but a structure on the way that stands in for one, so it's rough.", "By the surface after the step, O97–H98 parted too. The energies include that."]}}], "rates": {"about": "Rates are by transition-state theory, from each named method's energies on r²SCAN+rVV10's structures, with a value for each temperature. The spread is the range of the methods' logarithms. rev-vdW-DF2 and optB88-vdW are close kin, so their agreement shows little. Gases are ideal, with their translation, rigid rotation, symmetry number and spin. Calculated vibrations are r²SCAN+rVV10's harmonic ones, of the whole molecule and of the surface's light atoms that it engages. A small imaginary one counts as real, and any under 50 cm⁻¹ is raised to that. Estimated vibrations come from a rule of ours, which turns a gas's rigid motions into soft vibrations and is fitted to calculated ones, so their prefactors are only typical ones. On 919 calculated states, most of them outside that fit, it misses the free energy's thermal part by 12% on average (about 13-fold in a rate at 280 °C), and by far more with bulky ligands, so it's shifted to match a like calculated state where there is one. Where H₂ meets a precursor's fragment, the estimate for a top or an added product is instead the median of the like calculated ones, which misses those by 7% on average. Every site is taken to cover 0.2 nm², to match the calculated one, to ignore its neighbours and to trap each molecule that strikes it while it's empty. Desorption follows from that by detailed balance. “At once” marks a constant over kT/h, about 10¹³ s⁻¹, where this theory fails and no spread is given. A reaction's rate is how fast an unreacted site is converted for good, if that were its only reaction. A product can fall back until its by-product leaves, or until a further step uses it up, which is assumed to take a second. Only the time that a site spends unreacted is counted, so a rate can exceed that step's. The rate includes the wait for a molecule, so it can't exceed the collisions, and methods that all reach that limit may still differ on the barrier. Tunnelling, other conformers and a weakly bound molecule's free gliding are left out, so the spread isn't the whole error. These are single steps on an ideal face, and not rates of growth.", "celsius": [150, 250, 350, 450], "gas_pressure_Pa": 10, "log10_collisions_with_a_site_per_second": [5.3, 5.2, 5.2, 5.1], "the_whole_molecule": {"vibrations": "calculated", "entropy_of_adsorption_J_per_mol_K_at_250_C_and_1_bar": -59, "desorption": {"log10_prefactor_per_second_at_250_C": 12.1, "arrhenius_activation_energy_eV_at_250_C": {"optB88-vdW": 0.01, "HSE06-D3(BJ)": 0.0}, "log10_rate_constant_per_second": {"r²SCAN+rVV10": [12.3, 12.3, 12.3, 12.2], "rev-vdW-DF2": [12.3, 12.3, 12.3, 12.2], "optB88-vdW": [12.0, 12.0, 12.0, 12.0], "HSE06-D3(BJ)": [12.0, 12.1, 12.1, 12.0], "spread": [0.3, 0.3, 0.3, 0.2]}}, "log10_share_of_sites_taken_if_it_did_not_react": {"r²SCAN+rVV10": [-7.1, -7.1, -7.1, -7.1], "rev-vdW-DF2": [-7.1, -7.1, -7.1, -7.1], "optB88-vdW": [-6.7, -6.8, -6.9, -6.9], "HSE06-D3(BJ)": [-6.8, -6.9, -6.9, -6.9], "spread": [0.4, 0.3, 0.2, 0.2]}}, "reactions": [{"equation": "MoO₂Br* + H₂ → MoHO₂* + HBr", "vibrations": "calculated", "over_its_transition_state_from_the_bound_molecule": {"log10_prefactor_per_second_at_250_C": 9.5, "arrhenius_activation_energy_eV_at_250_C": {"r²SCAN+rVV10": 1.21, "rev-vdW-DF2": 1.24, "optB88-vdW": 1.3, "HSE06-D3(BJ)": 1.22}, "log10_rate_constant_per_second": {"r²SCAN+rVV10": [-5.0, -2.2, -0.3, 1.0], "rev-vdW-DF2": [-5.3, -2.5, -0.5, 0.8], "optB88-vdW": [-6.0, -3.0, -1.0, 0.4], "HSE06-D3(BJ)": [-5.0, -2.3, -0.4, 1.0], "spread": [1.0, 0.8, 0.7, 0.6]}}, "log10_reverse_rate_constant_per_second": {"r²SCAN+rVV10": [10.2, 10.5, 10.8, 10.9], "rev-vdW-DF2": [10.0, 10.4, 10.6, 10.8], "optB88-vdW": [9.6, 10.1, 10.4, 10.6], "HSE06-D3(BJ)": [9.3, 9.8, 10.2, 10.4], "ωB97M-V": [7.2, 8.1, 8.7, 9.2], "spread": [3.0, 2.4, 2.1, 1.7]}, "desorption_of_its_by_product": {"log10_prefactor_per_second_at_250_C": 14.8, "arrhenius_activation_energy_eV_at_250_C": {"r²SCAN+rVV10": 0.28, "rev-vdW-DF2": 0.2, "optB88-vdW": 0.29, "HSE06-D3(BJ)": 0.27, "ωB97M-V": 0.23}, "log10_rate_constant_per_second": {"r²SCAN+rVV10": [11.5, 12.1, 12.5, 12.8], "rev-vdW-DF2": [12.4, 12.9, "at once", "at once"], "optB88-vdW": [11.3, 11.9, 12.4, 12.7], "HSE06-D3(BJ)": [12.2, 12.6, 12.9], "ωB97M-V": [12.1, 12.6, 12.9, 13.2]}}, "log10_chance_that_a_colliding_molecule_reacts_before_it_leaves": {"r²SCAN+rVV10": [-17.3, -14.5, -12.6, -11.2], "rev-vdW-DF2": [-17.6, -14.8, -12.8, -11.4], "optB88-vdW": [-18.0, -15.1, -13.1], "HSE06-D3(BJ)": [-17.1, -14.3, -12.4, -11.1]}, "log10_rate_per_site_per_second_if_it_were_the_only_reaction": {"r²SCAN+rVV10": [-12.1, -9.3, -7.4, -6.1], "rev-vdW-DF2": [-12.4, -9.6, -6.3], "optB88-vdW": [-12.8, -9.9, -7.9, -6.5], "HSE06-D3(BJ)": [-11.8, -9.1, -7.3, -5.9]}}, {"equation": "MoO₂Br* + H₂ → (MoO₂Br·H₂)*, with its H–H bond parted", "vibrations": "calculated and estimated", "over_its_transition_state_from_the_bound_molecule": {"log10_prefactor_per_second_at_250_C": 9.6, "log10_rate_constant_per_second": {"r²SCAN+rVV10": [-10.9, -6.9, -4.3, -2.4], "rev-vdW-DF2": [-10.1, -6.3, -3.8, -1.9], "optB88-vdW": [-11.3, -7.3, -4.6, -2.6], "HSE06-D3(BJ)": [-12.0, -7.9, -5.1, -3.0], "spread": [1.9, 1.6, 1.3, 1.1]}}, "log10_rate_per_site_per_second_if_it_were_the_only_reaction": {"r²SCAN+rVV10": [-18.0, -14.0, -11.4, -9.4], "rev-vdW-DF2": [-17.2, -13.4, -10.9, -9.0], "optB88-vdW": [-18.0, -14.1, -11.4, -9.5], "HSE06-D3(BJ)": [-18.8, -14.7, -11.9, -9.9], "spread": [1.6, 1.3, 1.0, 0.9]}}, {"equation": "MoO₂Br* + H₂ → MoHOBr(OH)*", "note": "A constrained structure stands in for its transition state, so its rate is rough. By r²SCAN+rVV10 at 350 °C its product mostly falls back, so its rate rests on the assumed further step, and would be higher if that is quicker.", "vibrations": "calculated and estimated", "over_its_transition_state_from_the_bound_molecule": {"log10_prefactor_per_second_at_250_C": 9.6, "log10_rate_constant_per_second": {"rev-vdW-DF2": [-12.2, -8.0, -5.2, -3.1], "optB88-vdW": [-13.1, -8.7, -5.8, -3.7], "HSE06-D3(BJ)": [-12.4, -8.2, -5.3, -3.3]}}, "log10_rate_per_site_per_second_if_it_were_the_only_reaction": {"r²SCAN+rVV10": [-15.1, -14.2, -13.7], "rev-vdW-DF2": [-19.3, -16.1, -15.2, -14.5], "optB88-vdW": [-19.8, -16.4, -15.4, -14.8], "HSE06-D3(BJ)": [-19.2, -15.1, -13.0, -12.6]}}]}, "notes_on_the_results": {"doubts": ["D3's coefficients for Mo switch near these structures, by a step of about 0.18 eV for each such atom, so HSE06-D3(BJ)'s values are less sure."]}, "run_times": ["r²SCAN+rVV10 relaxation, with the learned potential PET-MAD choosing the steps, 16 runs (108 to 110 atoms): 86 to 583 s each on 16 vCPUs (AMD EPYC, Intel Xeon).", "r²SCAN+rVV10 single point, with a search for lower electronic states, 24 runs (108 to 110 atoms): 130 to 698 s each on 16 vCPUs (AMD EPYC, Intel Xeon).", "r²SCAN+rVV10 relaxation of a molecule in the DFT code, with the learned potential PET-MAD choosing the steps, 2 runs (2 atoms): 13 to 18 s each on 8 vCPUs (AMD EPYC).", "r²SCAN+rVV10 single point of a molecule in the DFT code, with a search for lower electronic states, 2 runs (2 atoms): 18 to 21 s each on 8 vCPUs (AMD EPYC).", "search for the step's paths with the learned potential PET-MAD and D3(BJ), 3 runs (110 atoms): 1,373 to 2,183 s each on 16 vCPUs (AMD EPYC, Intel Xeon).", "first guesses at the step's saddles with the learned potential PET-MAD and D3(BJ), 3 runs (110 atoms): 275 to 396 s each on 16 vCPUs (AMD EPYC, Intel Xeon).", "searches for saddles and their ends with a learned potential, and not DFT, 9 runs (110 atoms): 15 to 107 s each on one shared H100.", "turning groups about their bonds, with no energies, 3 runs: 2 to 3 s each on 4 vCPUs (AMD EPYC).", "checks of the proposed structures with the learned potential PET-MAD and D3(BJ), 3 runs (110 atoms): 192 to 265 s each on 8 vCPUs (AMD EPYC, Intel Xeon).", "r²SCAN+rVV10 search for saddles and their ends in the DFT code, with the learned potential PET-MAD choosing the steps, 3 runs (110 atoms): 2,866 to 6,154 s each on 32 vCPUs (AMD EPYC).", "anneals by molecular dynamics, and relaxations with a learned potential, and not DFT, 3 runs (108 to 110 atoms): 50 to 53 s each on one shared H100.", "rev-vdW-DF2 single point, with a search for lower electronic states, 5 runs (108 to 110 atoms): 41 to 136 s each on 16 vCPUs (AMD EPYC, Intel Xeon).", "optB88-vdW single point, with a search for lower electronic states, 5 runs (108 to 110 atoms): 52 to 197 s each on 16 vCPUs (AMD EPYC, Intel Xeon).", "HSE06-D3(BJ) single point, with a search for lower electronic states, 5 runs (108 to 110 atoms): 416 to 1,262 s each on 16 vCPUs (AMD EPYC, Intel Xeon).", "ωB97M-V single point, with a search for lower electronic states, 5 runs (108 to 110 atoms): 1,358 to 5,517 s each on 16 vCPUs (AMD EPYC, Intel Xeon).", "rev-vdW-DF2 single point of a molecule in the DFT code, with a search for lower electronic states, 2 runs (2 atoms): 10 s each on 8 vCPUs (AMD EPYC).", "optB88-vdW single point of a molecule in the DFT code, with a search for lower electronic states, 2 runs (2 atoms): 10 to 16 s each on 8 vCPUs (AMD EPYC).", "HSE06-D3(BJ) single point of a molecule in the DFT code, with a search for lower electronic states, 2 runs (2 atoms): 9 to 17 s each on 8 vCPUs (AMD EPYC).", "ωB97M-V single point of a molecule in the DFT code, with a search for lower electronic states, 2 runs (2 atoms): 25 to 36 s each on 8 vCPUs (AMD EPYC).", "rev-vdW-DF2 single points on 4 structures in the DFT code, with a search for lower electronic states (110 atoms): 466 s on 16 vCPUs (Intel Xeon).", "optB88-vdW single points on 4 structures in the DFT code, with a search for lower electronic states (110 atoms): 212 s on 16 vCPUs (AMD EPYC).", "HSE06-D3(BJ) single points on 4 structures in the DFT code, with a search for lower electronic states (110 atoms): 3,026 s on 16 vCPUs (AMD EPYC).", "ωB97M-V single points on 4 structures in the DFT code, with a search for lower electronic states (110 atoms): 17,630 s on 16 vCPUs (Intel Xeon).", "rev-vdW-DF2 single points on 3 structures in the DFT code, with a search for lower electronic states (110 atoms): 788 s on 16 vCPUs (Intel Xeon).", "optB88-vdW single points on 3 structures in the DFT code, with a search for lower electronic states (110 atoms): 788 s on 16 vCPUs (Intel Xeon).", "HSE06-D3(BJ) single points on 3 structures in the DFT code, with a search for lower electronic states (110 atoms): 5,988 s on 16 vCPUs (Intel Xeon).", "search for the lowest product with the learned potential PET-MAD and D3(BJ) (110 atoms): 660 s on 16 vCPUs (Intel Xeon).", "r²SCAN+rVV10 search near a path's top in the DFT code, with the learned potential PET-MAD choosing the steps (110 atoms): 726 s on 16 vCPUs (Intel Xeon).", "r²SCAN+rVV10 force constants by finite differences in the DFT code, 6 runs (108 to 110 atoms): 212 to 561 s each on 16 vCPUs (Intel Xeon).", "r²SCAN+rVV10 force constants by finite differences in the DFT code, 2 runs (2 atoms): 25 to 58 s each on 8 vCPUs (AMD EPYC, Intel Xeon)."]}